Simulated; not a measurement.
{"series": "Core levels after adsorption of AlEt3 on α-Al₂O₃(0001)", "what_changes": "how the surface is ended", "about": "These values are gathered from the members' own records, and the series may have further members that aren't given here. A pair of members is compared in the methods that have both. The methods disagree on it if two put it in opposite orders, each by more than any stated margin, and it's otherwise too close to tell if one is within that margin. Signs are counted likewise. A percentage is null where the mean size is within the margin. Agreement between methods doesn't show that they're right.", "quantities": [{"quantity": "Al 2p3/2 binding energy from the clean face's vacuum level, in eV", "methods_and_checks": ["Plane-wave PAW DFT in VASP 6.6.1, as the difference of total energies with and without a core hole, corrected on a surface for the hole's periodic images. Each functional takes the same structure, which r²SCAN+rVV10 in our DFT code relaxed, mostly from a learned potential's proposal. Each element's binding energies are tied to one measured line, so the functionals' agreement on their size shows little, and it's their changes between members that test them. The runs have a frozen core, and on our test molecules r²SCAN's 2p shifts of Al, Si, P and S were on average 6 to 7% larger than all-electron PySCF's, by up to 0.6 eV, and some metals' were off by as large a share or more. A small shift whose initial- and final-state parts nearly cancel can be off by a larger one. A member with unlike atoms of an element gives the sort that its note names. Unless the quantity names an element, that atom can be of another element from one member to the next, as the one that binds comes first. Outside metals each face has its own zero, its vacuum level, so a change of binding energy between faces includes that of their potentials, and spectra wouldn't show it as it stands. Members can differ in their site and coverage, and their own records have the known errors."], "members": [{"member": "bare α-Al₂O₃(0001)", "note": "2p3/2 of Al in AlEt3, bonded to 3 C, and to O and Al of the surface; its sort is unchecked against measurements", "r²SCAN": 78.35, "HSE06": 78.31, "PBEsol": 78.24}, {"member": "hydroxylated α-Al₂O₃(0001), with 15.3 bridging OH per nm²", "note": "2p3/2 of Al in AlEt3, bonded to 3 C, and to O of the surface; its sort is unchecked against measurements", "r²SCAN": 76.64, "HSE06": 76.57, "PBEsol": 76.56}], "agreement": {"margin": 0.1, "all methods": {"on_each_member's_sign": {"agree": 2, "disagree": 0}, "on_each_pair's_order": {"agree": 1, "disagree": 0}}, "HSE06 against r²SCAN": {"on_each_member's_sign": {"agree": 2, "disagree": 0}, "on_each_pair's_order": {"agree": 1, "disagree": 0}, "mean_difference": -0.055, "mean_absolute_difference_as_percent_of_the_mean_size": 0.1, "mean_absolute_difference_in_changes_between_members_as_percent_of_their_mean_size": 1.8}, "PBEsol against r²SCAN": {"on_each_member's_sign": {"agree": 2, "disagree": 0}, "on_each_pair's_order": {"agree": 1, "disagree": 0}, "mean_difference": -0.095, "mean_absolute_difference_as_percent_of_the_mean_size": 0.1, "mean_absolute_difference_in_changes_between_members_as_percent_of_their_mean_size": 1.8}}}, {"quantity": "shift from free AlEt3's Al bonded to 3 C, in eV", "methods_and_checks": ["Plane-wave PAW DFT in VASP 6.6.1, as the difference of total energies with and without a core hole, corrected on a surface for the hole's periodic images. Each functional takes the same structure, which r²SCAN+rVV10 in our DFT code relaxed, mostly from a learned potential's proposal. Each element's binding energies are tied to one measured line, so the functionals' agreement on their size shows little, and it's their changes between members that test them. The runs have a frozen core, and on our test molecules r²SCAN's 2p shifts of Al, Si, P and S were on average 6 to 7% larger than all-electron PySCF's, by up to 0.6 eV, and some metals' were off by as large a share or more. A small shift whose initial- and final-state parts nearly cancel can be off by a larger one. A member with unlike atoms of an element gives the sort that its note names. Unless the quantity names an element, that atom can be of another element from one member to the next, as the one that binds comes first. Outside metals each face has its own zero, its vacuum level, so a change of binding energy between faces includes that of their potentials, and spectra wouldn't show it as it stands. Members can differ in their site and coverage, and their own records have the known errors."], "members": [{"member": "bare α-Al₂O₃(0001)", "note": "2p3/2 of Al in AlEt3, bonded to 3 C, and to O and Al of the surface; counted from free AlEt3's Al bonded to 3 C; its sort is unchecked against measurements", "r²SCAN": -0.55, "HSE06": -0.57, "PBEsol": -0.64}, {"member": "hydroxylated α-Al₂O₃(0001), with 15.3 bridging OH per nm²", "note": "2p3/2 of Al in AlEt3, bonded to 3 C, and to O of the surface; counted from free AlEt3's Al bonded to 3 C; its sort is unchecked against measurements", "r²SCAN": -2.27, "HSE06": -2.31, "PBEsol": -2.31}], "agreement": {"margin": 0.1, "all methods": {"on_each_member's_sign": {"agree": 2, "disagree": 0}, "on_each_pair's_order": {"agree": 1, "disagree": 0}}, "HSE06 against r²SCAN": {"on_each_member's_sign": {"agree": 2, "disagree": 0}, "on_each_pair's_order": {"agree": 1, "disagree": 0}, "mean_difference": -0.03, "mean_absolute_difference_as_percent_of_the_mean_size": 2.1, "mean_absolute_difference_in_changes_between_members_as_percent_of_their_mean_size": 1.2}, "PBEsol against r²SCAN": {"on_each_member's_sign": {"agree": 2, "disagree": 0}, "on_each_pair's_order": {"agree": 1, "disagree": 0}, "mean_difference": -0.065, "mean_absolute_difference_as_percent_of_the_mean_size": 4.6, "mean_absolute_difference_in_changes_between_members_as_percent_of_their_mean_size": 2.9}}}, {"quantity": "C 1s binding energy from the clean face's vacuum level, in eV", "methods_and_checks": ["Plane-wave PAW DFT in VASP 6.6.1, as the difference of total energies with and without a core hole, corrected on a surface for the hole's periodic images. Each functional takes the same structure, which r²SCAN+rVV10 in our DFT code relaxed, mostly from a learned potential's proposal. Each element's binding energies are tied to one measured line, so the functionals' agreement on their size shows little, and it's their changes between members that test them. The runs have a frozen core, and on our test molecules r²SCAN's 2p shifts of Al, Si, P and S were on average 6 to 7% larger than all-electron PySCF's, by up to 0.6 eV, and some metals' were off by as large a share or more. A small shift whose initial- and final-state parts nearly cancel can be off by a larger one. A member with unlike atoms of an element gives the sort that its note names. Unless the quantity names an element, that atom can be of another element from one member to the next, as the one that binds comes first. Outside metals each face has its own zero, its vacuum level, so a change of binding energy between faces includes that of their potentials, and spectra wouldn't show it as it stands. Members can differ in their site and coverage, and their own records have the known errors."], "members": [{"member": "bare α-Al₂O₃(0001)", "note": "1s of C in AlEt3, bonded to 2 H, C and Al, and to Al of the surface; its sort is unchecked against measurements", "r²SCAN": 289.13, "HSE06": 289.15, "PBEsol": 289.24}, {"member": "hydroxylated α-Al₂O₃(0001), with 15.3 bridging OH per nm²", "note": "1s of C in AlEt3, bonded to 2 H, C and Al; its sort is unchecked against measurements", "r²SCAN": 287.55, "HSE06": 287.57, "PBEsol": 287.69}], "agreement": {"margin": 0.1, "all methods": {"on_each_member's_sign": {"agree": 2, "disagree": 0}, "on_each_pair's_order": {"agree": 1, "disagree": 0}}, "HSE06 against r²SCAN": {"on_each_member's_sign": {"agree": 2, "disagree": 0}, "on_each_pair's_order": {"agree": 1, "disagree": 0}, "mean_difference": 0.02, "mean_absolute_difference_as_percent_of_the_mean_size": 0.0, "mean_absolute_difference_in_changes_between_members_as_percent_of_their_mean_size": 0.0}, "PBEsol against r²SCAN": {"on_each_member's_sign": {"agree": 2, "disagree": 0}, "on_each_pair's_order": {"agree": 1, "disagree": 0}, "mean_difference": 0.125, "mean_absolute_difference_as_percent_of_the_mean_size": 0.0, "mean_absolute_difference_in_changes_between_members_as_percent_of_their_mean_size": 1.9}}}, {"quantity": "shift from free AlEt3's C bonded to 2 H, C and Al, in eV", "methods_and_checks": ["Plane-wave PAW DFT in VASP 6.6.1, as the difference of total energies with and without a core hole, corrected on a surface for the hole's periodic images. Each functional takes the same structure, which r²SCAN+rVV10 in our DFT code relaxed, mostly from a learned potential's proposal. Each element's binding energies are tied to one measured line, so the functionals' agreement on their size shows little, and it's their changes between members that test them. The runs have a frozen core, and on our test molecules r²SCAN's 2p shifts of Al, Si, P and S were on average 6 to 7% larger than all-electron PySCF's, by up to 0.6 eV, and some metals' were off by as large a share or more. A small shift whose initial- and final-state parts nearly cancel can be off by a larger one. A member with unlike atoms of an element gives the sort that its note names. Unless the quantity names an element, that atom can be of another element from one member to the next, as the one that binds comes first. Outside metals each face has its own zero, its vacuum level, so a change of binding energy between faces includes that of their potentials, and spectra wouldn't show it as it stands. Members can differ in their site and coverage, and their own records have the known errors."], "members": [{"member": "bare α-Al₂O₃(0001)", "note": "1s of C in AlEt3, bonded to 2 H, C and Al, and to Al of the surface; counted from free AlEt3's C bonded to 2 H, C and Al; its sort is unchecked against measurements", "r²SCAN": -0.23, "HSE06": -0.25, "PBEsol": -0.24}, {"member": "hydroxylated α-Al₂O₃(0001), with 15.3 bridging OH per nm²", "note": "1s of C in AlEt3, bonded to 2 H, C and Al; counted from free AlEt3's C bonded to 2 H, C and Al; its sort is unchecked against measurements", "r²SCAN": -1.81, "HSE06": -1.83, "PBEsol": -1.79}], "agreement": {"margin": 0.1, "all methods": {"on_each_member's_sign": {"agree": 2, "disagree": 0}, "on_each_pair's_order": {"agree": 1, "disagree": 0}}, "HSE06 against r²SCAN": {"on_each_member's_sign": {"agree": 2, "disagree": 0}, "on_each_pair's_order": {"agree": 1, "disagree": 0}, "mean_difference": -0.02, "mean_absolute_difference_as_percent_of_the_mean_size": 2.0, "mean_absolute_difference_in_changes_between_members_as_percent_of_their_mean_size": 0.0}, "PBEsol against r²SCAN": {"on_each_member's_sign": {"agree": 2, "disagree": 0}, "on_each_pair's_order": {"agree": 1, "disagree": 0}, "mean_difference": 0.005, "mean_absolute_difference_as_percent_of_the_mean_size": 1.5, "mean_absolute_difference_in_changes_between_members_as_percent_of_their_mean_size": 1.9}}}, {"quantity": "shift from free AlEt3's C bonded to 3 H and C, in eV", "methods_and_checks": ["Plane-wave PAW DFT in VASP 6.6.1, as the difference of total energies with and without a core hole, corrected on a surface for the hole's periodic images. Each functional takes the same structure, which r²SCAN+rVV10 in our DFT code relaxed, mostly from a learned potential's proposal. Each element's binding energies are tied to one measured line, so the functionals' agreement on their size shows little, and it's their changes between members that test them. The runs have a frozen core, and on our test molecules r²SCAN's 2p shifts of Al, Si, P and S were on average 6 to 7% larger than all-electron PySCF's, by up to 0.6 eV, and some metals' were off by as large a share or more. A small shift whose initial- and final-state parts nearly cancel can be off by a larger one. A member with unlike atoms of an element gives the sort that its note names. Unless the quantity names an element, that atom can be of another element from one member to the next, as the one that binds comes first. Outside metals each face has its own zero, its vacuum level, so a change of binding energy between faces includes that of their potentials, and spectra wouldn't show it as it stands. Members can differ in their site and coverage, and their own records have the known errors."], "members": [{"member": "bare α-Al₂O₃(0001)", "note": "1s of C in AlEt3, bonded to 3 H and C; the mean of 1 at -0.64 and 2 at -0.19 in r²SCAN; counted from free AlEt3's C bonded to 3 H and C; its sort is unchecked against measurements", "r²SCAN": -0.34, "HSE06": -0.34, "PBEsol": -0.36}, {"member": "hydroxylated α-Al₂O₃(0001), with 15.3 bridging OH per nm²", "note": "1s of C in AlEt3, bonded to 3 H and C; counted from free AlEt3's C bonded to 3 H and C; its sort is unchecked against measurements", "r²SCAN": -1.74, "HSE06": -1.74, "PBEsol": -1.74}], "agreement": {"margin": 0.1, "all methods": {"on_each_member's_sign": {"agree": 2, "disagree": 0}, "on_each_pair's_order": {"agree": 1, "disagree": 0}}, "HSE06 against r²SCAN": {"on_each_member's_sign": {"agree": 2, "disagree": 0}, "on_each_pair's_order": {"agree": 1, "disagree": 0}, "mean_difference": 0.0, "mean_absolute_difference_as_percent_of_the_mean_size": 0.0, "mean_absolute_difference_in_changes_between_members_as_percent_of_their_mean_size": 0.0}, "PBEsol against r²SCAN": {"on_each_member's_sign": {"agree": 2, "disagree": 0}, "on_each_pair's_order": {"agree": 1, "disagree": 0}, "mean_difference": -0.01, "mean_absolute_difference_as_percent_of_the_mean_size": 1.0, "mean_absolute_difference_in_changes_between_members_as_percent_of_their_mean_size": 1.4}}}, {"quantity": "shift from the substrate's own line, of a surface atom that the species has changed, in eV", "methods_and_checks": ["Plane-wave PAW DFT in VASP 6.6.1, as the difference of total energies with and without a core hole, corrected on a surface for the hole's periodic images. Each functional takes the same structure, which r²SCAN+rVV10 in our DFT code relaxed, mostly from a learned potential's proposal. Each element's binding energies are tied to one measured line, so the functionals' agreement on their size shows little, and it's their changes between members that test them. The runs have a frozen core, and on our test molecules r²SCAN's 2p shifts of Al, Si, P and S were on average 6 to 7% larger than all-electron PySCF's, by up to 0.6 eV, and some metals' were off by as large a share or more. A small shift whose initial- and final-state parts nearly cancel can be off by a larger one. A member with unlike atoms of an element gives the sort that its note names. Unless the quantity names an element, that atom can be of another element from one member to the next, as the one that binds comes first. Outside metals each face has its own zero, its vacuum level, so a change of binding energy between faces includes that of their potentials, and spectra wouldn't show it as it stands. Members can differ in their site and coverage, and their own records have the known errors."], "members": [{"member": "bare α-Al₂O₃(0001)", "note": "2p3/2 of surface Al bonded to 3 O, and to C and Al of the species; its sort is unchecked against measurements", "r²SCAN": -0.6, "HSE06": -0.56, "PBEsol": -0.49}, {"member": "hydroxylated α-Al₂O₃(0001), with 15.3 bridging OH per nm²", "note": "1s of surface O bonded to H and 2 Al, and to Al of the species; its sort is unchecked against measurements", "r²SCAN": 2.12, "HSE06": 2.13, "PBEsol": 1.95}], "agreement": {"margin": 0.1, "all methods": {"on_each_member's_sign": {"agree": 2, "disagree": 0}, "on_each_pair's_order": {"agree": 1, "disagree": 0}}, "HSE06 against r²SCAN": {"on_each_member's_sign": {"agree": 2, "disagree": 0}, "on_each_pair's_order": {"agree": 1, "disagree": 0}, "mean_difference": 0.025, "mean_absolute_difference_as_percent_of_the_mean_size": 1.8, "mean_absolute_difference_in_changes_between_members_as_percent_of_their_mean_size": 1.1}, "PBEsol against r²SCAN": {"on_each_member's_sign": {"agree": 2, "disagree": 0}, "on_each_pair's_order": {"agree": 1, "disagree": 0}, "mean_difference": -0.03, "mean_absolute_difference_as_percent_of_the_mean_size": 10.3, "mean_absolute_difference_in_changes_between_members_as_percent_of_their_mean_size": 10.3}}}]}